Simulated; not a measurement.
{"formula": "BaMgAg4In2", "space_group": "R-3m", "property": "optical response and colour of a metal", "method": {"name": "r²SCAN", "program": "dft", "known_error": "In our tests on 21 metals, its reflectance near 633 nm missed the measured one by 4 percentage points in the median, but by 19 to 28 in copper, TiN and AuAl₂, and in an earlier test by 38 in VN."}, "notes": ["The spectrum is that of independent particles, without local fields or spin–orbit coupling. The free electrons' damping isn't calculated, but taken as 0.1 eV. The transitions between bands are smeared by 0.1 eV, and their lifetimes, which would smooth peaks and dips, are left out.", "A reflectance is a flat surface's at normal incidence, and the colour is that of its mirror reflection in daylight. They and ε are means over polarisations. The film is free-standing and has that mean ε, and the sunlight is AM1.5G. The sphere is far smaller than the wavelength, and a value for a range is a mean over photon energy. The dip is the lowest clear local minimum from 390 to 750 nm, and its place is only rough.", "r²SCAN puts the filled d bands of Ag too high, so any transitions from them begin too low, in a true metal by some tenths of an eV.", "The lowest plasmon is taken as the first energy at which ε₁ rises through zero with an ε₂ under 2, or under 5 if that zero is sharp. The strongest peak of energy loss can lie far higher."], "structure": {"cell": {"a": 4.722, "c": 29.508}, "sites": [["Ba", "3a", 0, 0, 0], ["Mg", "3b", 0, 0, 0.5], ["Ag", "6c", 0, 0, 0.1382], ["Ag", "6c", 0, 0, 0.4082], ["In", "6c", 0, 0, 0.2396]], "relaxed_in": "r²SCAN", "starting_structure": "a calculated one from the Alexandria database"}, "values": {"unscreened_plasma_energy_of_free_electrons_eV": 5.11, "least_unscreened_plasma_energy_over_polarisations_eV": 3.05, "polarisation_of_plasmon_and_onset": "across c", "lowest_plasmon_eV": 7.74, "interband_onset_eV": null, "reflectance_percent": {"450 nm": 55, "550 nm": 53, "633 nm": 71, "650 nm": 72}, "permittivity_at_633_nm": {"ε1": -9.8, "ε2": 13}, "dip_in_reflectance": {"wavelength_nm": 560, "reflectance_percent": 53}, "interband_ε2": {"0.5 eV": 77, "0.75 eV": 44, "1 eV": 25, "1.25 eV": 22, "1.5 eV": 18, "2 eV": 11, "3 eV": 9.5, "5 eV": 3.2}, "plasmonic_quality_−ε1/ε2_at_633_nm": 0.78, "colour_CIELAB": {"L*": 81, "a*": 7, "b*": 1, "C*": 7}, "sunlight_absorbed_by_an_opaque_piece_percent": 31, "daylight_through_a_10_nm_film_percent": 33, "width_of_hyperbolic_range_eV": 0.0, "absorption_of_a_small_sphere_in_water_um2_per_um3": {"400 to 700 nm": 22, "700 to 1350 nm": 3.4}, "mean_interband_ε2_from_800_to_2500_nm": 34}, "ground_state": {"method": "r²SCAN", "program": "dft", "energy_above_hull_meV_per_atom": 93, "magnetic_order": "none"}, "notes_on_the_results": {"notes": ["The free electrons' plasma energy is 5.11 eV (5.9 across c and 3.1 along c). The plasmon is given for light polarised across c, where the crystal conducts best. With the transitions between bands, the lowest plasmon lies at 7.74 eV, where that polarisation's ε₁ rises through zero and ε₂, with the free electrons' part, is 1.5. By axis, the lowest plasmons are: 7.74 eV across c and 7.24 eV (a zero at 0.62 eV is too damped) along c.", "For light polarised across c, the ε₂ of the transitions between bands is already over 1 at 0.3 eV, the lowest energy that is looked at, so no onset is given. A clear window, in which it stays under 1 just above the plasmon, is looked for only where the plasmon lies under 5 eV.", "At 633 nm, depending on the polarisation, it reflects 73% across c and 66% along c, a contrast of 7 points.", "Between 0.5 and 5 eV, a small sphere of it in water absorbs with its most prominent peak at 4.44 eV, where its cross-section for each volume is 145 μm² per μm³ and ε is −2.7 + 2.8i for the polarisation that absorbs most. The sphere's plasmon needs ε₁ near −3.5 and a small ε₂.", "From 0.63 eV to 1.42 eV, ε₁ is negative for one polarisation and positive for another, and that is the widest of several such stretches. But to count as hyperbolic it has to be larger in size than ε₂ in both, and no such range is 0.05 eV wide. Within that stretch it comes nearest at 0.92 eV, where ε is −67 + 33i across c and 21 + 27i along c."]}, "run_times": {"this_property": ["r²SCAN single point with independent-particle optics (8 atoms, 392 k-points, 122 bands, k·p interpolation between the k-points): 99 s on 4 vCPUs (AMD EPYC)."]}}